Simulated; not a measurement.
{"formula": "MgIrZn", "space_group": "Imma", "property": "Mössbauer parameters", "of": {"nucleus": "193Ir"}, "method": {"name": "r²SCAN", "program": "dft", "known_error": "These runs use the DFT code's usual PAW data, as the ground state did."}, "notes": ["The hyperfine field rests on the calculated magnetic order, leaves out its orbital and dipolar parts, which can be as large, and isn't given as a value. It has hardly been tested at this nucleus, and may be several times off.", "Spin–orbit coupling is left out, which can move the gradients at and beside Ir. In our tests it moved some heavy elements' by next to nothing, and Bi's in Bi₂Se₃ by over half.", "The gradients are those of the magnetic state, whose order, uneven filling of the orbitals or slight distortion can give a site a gradient or an asymmetry that the structure's symmetry forbids."], "caution": "The crystal's structure or ground state is in some doubt; see the notes after the results.", "values": {"sites": {"Ir": {"isomer_shift_mm_per_s": 0.14, "quadrupole_splitting_mm_per_s": -6.13, "Vzz_1e21_V_per_m2": -39.2, "asymmetry": 0.3, "Vzz_axis": "towards a neighbouring Ir", "contact_hyperfine_field_T": null}}}, "structure": {"cell": {"a": 4.922, "b": 5.488, "c": 6.956}, "sites": [["Mg", "4e", 0, 0.25, 0.6381], ["Ir", "4a", 0, 0, 0], ["Zn", "4c", 0.25, 0.25, 0.25]], "relaxed_in": "r²SCAN", "starting_structure": "a calculated one from the Open Quantum Materials Database"}, "ground_state": {"method": "r²SCAN", "program": "dft", "energy_above_hull_meV_per_atom": 0, "magnetic_order": "antiferromagnetic", "kind_of_order_is_decided_in_this_method": false}, "notes_on_the_results": {"notes": ["The parameters are for atoms at rest. Velocities are for the γ ray of 73 keV. The splitting has the sign of eQVzz, for the ground level's tabulated quadrupole moment Q of +751 mb (Stone, IAEA, INDC(NDS)-0833, 2021).", "At Ir the calculation gives a contact hyperfine field of size 3.1 T.", "By Löwdin's projections in the DFT code, Ir's d orbitals hold 8.54 electrons, and dxy + dx²−y² − (dxz + dyz)/2 − dz² is +0.23, with z along the axis of Vzz. These counts move charge from anions to cations, so they compare only between sites with like neighbours, and to about 0.03 electron. A positive imbalance makes Vzz more positive, but uneven p orbitals, which aren't counted, often outweigh it.", "The isomer shift is against Ir metal, from the density at the nucleus by a straight line that is fitted to the measured shifts of 7 sites. So few sites make the known error itself unsure, and five of them are complex ions, which we calculated in salts of our own choice.", "The remaining notes are on the crystal's structure and ground state.", "The magnetic order is undecided, since the lowest states are too close to rank with confidence. DFT often gives a metal weak moments that the real one lacks, so this one's may not be real.", "Spin–orbit coupling takes the ground state's density of states at the Fermi level from 0.44 to 0.55 per eV per atom.", "Spin–orbit coupling takes the ground state's largest spin moment from 0.19 to 0.06 μB."]}, "run_times": {"this_property": ["r²SCAN single point with electric field gradients (12 atoms, 1,183 k-points, spin-polarised): 51 s on 16 vCPUs (Intel Xeon).", "r²SCAN single point with electric field gradients on a coarser k-mesh as a check (12 atoms, 500 k-points, spin-polarised): 29 s on 16 vCPUs (Intel Xeon).", "r²SCAN single point (12 atoms, 500 k-points, spin-polarised): 44 s on 16 vCPUs (AMD EPYC).", "Together these used 33 vCPU-minutes."]}}